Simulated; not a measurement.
{"material": "amorphous BInO₃ on 4H-SiC", "family": "amorphous insulators on GaN and silicon carbide", "design": {"channel": "4H-SiC", "host": "B", "guest": "In", "share": 0.5, "nitrogen": 0}, "what": "one periodic stack of amorphous BInO₃ and 4H-SiC(0001), with two interfaces", "formula": "In23B23C120H24O81Si120", "method": "Quenched from the melt with the learned potential PET-MAD, and partly relaxed in r²SCAN with the channel's inner planes held. The barriers use this stack's line-up, HSE06 edges for the channel, and dielectric-dependent PBE0 edges for the vibrating glass. The channel is two mirrored halves, whose backs are capped with hydrogen and face each other across a gap.", "check_against_measurements": {"summary": "Barriers for holes were compared with 18 photoemission values from three groups, mostly of simple oxides on GaN. A change of insulator within one group's values was 0.63 eV off, against 1.03 eV for predicting no change, but among the metal oxides alone it was hardly better than predicting no change. Barriers for electrons failed the same check (1.6 eV off, no better than no change), and oxynitrides, the interface's own dipole and the other properties are unchecked.", "properties": {"barrier for holes": {"bar": "missed, with an error in a change of 0.63 eV, where 0.5 was allowed and predicting no change gives 1.03", "least_change_taken_as_resolved": "0.65 eV"}}, "failed": {"barrier for electrons": "an error in a change of 1.63 eV, against a bar of 0.50 and 1.60 for predicting no change"}}, "known_limit": "Against 12 measured cases on GaN and SiC, ten of this method's conduction edges were within about 0.8 eV, as often high as low. MgO's was about 3 eV too low, and that of an oxide of Al and Ti 1.5 eV too high. So a change in the barrier for electrons between insulators was no better than predicting none.", "caveats": ["By our own rule, a cell is partly crystallised if its cations' strongest Bragg peak is over half a perfect crystal's. Glassy ones have 0.15 to 0.4 of it, and some lie between.", "The hybrid's gaps of these glasses can miss those of real films by about 2 eV either way. Silica's is 9.9 eV against a measured 8.9 (Afanas'ev and Stesmans, 2000), and MgO's barriers on GaN are 2.3 eV for holes and 0.1 for electrons, against a measured 1.2 and 2.8 (Supardan and colleagues, 2019)."], "quench_ps": 13.8, "partly_crystallised": false, "strongest_bragg_peak_of_the_cations": 0.158, "barriers_ev": {"electrons": -1.422, "holes": 3.172}, "r2scan_gap_at_one_k_point_ev": 0.717, "largest_force_left_ev_angstrom": 0.096, "structure_from_learned_potential": {"lattice_angstrom": [[9.228, 5.328, 0.0], [-9.228, 5.328, 0.0], [0.0, 0.0, 46.264]], "sites_fractional": [["Si", 0.9955, 0.5002, 0.5933], ["Si", 0.1643, 0.8321, 0.5929], ["Si", 0.0032, 0.0061, 0.5918], ["Si", 0.1647, 0.3381, 0.5923], ["Si", 0.3334, 0.6676, 0.5914], ["Si", 0.33, 0.1675, 0.5924], ["Si", 0.4951, 0.5079, 0.5933], ["Si", 0.6711, 0.8395, 0.5931], ["Si", 0.5, 0.0042, 0.5924], ["Si", 0.6592, 0.3346, 0.5928], ["Si", 0.8338, 0.67, 0.5939], ["Si", 0.8306, 0.1707, 0.5933], ["C", 0.1649, 0.6665, 0.5794], ["C", 0.3312, 0.0005, 0.5791], ["C", 0.167, 0.1715, 0.5784], ["C", 0.331, 0.5025, 0.5777], ["C", 0.502, 0.8367, 0.5793], ["C", 0.495, 0.3384, 0.5797], ["C", 0.6671, 0.6703, 0.5799], ["C", 0.8345, 0.0046, 0.5791], ["C", 0.6643, 0.1699, 0.5785], ["C", 0.8302, 0.5022, 0.5794], ["C", 0.9999, 0.8355, 0.5791], ["C", 0.9975, 0.3361, 0.579], ["Si", 0.166, 0.6662, 0.5383], ["Si", 0.3328, 1.0, 0.5382], ["Si", 0.1668, 0.1676, 0.538], ["Si", 0.3329, 0.5, 0.5377], ["Si", 0.5009, 0.8341, 0.5383], ["Si", 0.499, 0.3346, 0.5385], ["Si", 0.6669, 0.6672, 0.5386], ["Si", 0.8333, 0.0008, 0.5383], ["Si", 0.6664, 0.1673, 0.5382], ["Si", 0.8327, 0.5004, 0.5386], ["Si", 0.9999, 0.8334, 0.5383], ["Si", 0.9993, 0.3338, 0.5383], ["C", 0.1667, 0.5, 0.5244], ["C", 0.3333, 0.8333, 0.5244], ["C", 0.1667, 1.0, 0.5244], ["C", 0.3333, 0.3333, 0.5244], ["C", 0.5, 0.6667, 0.5244], ["C", 0.5, 0.1667, 0.5244], ["C", 0.6667, 0.5, 0.5244], ["C", 0.8333, 0.8333, 0.5244], ["C", 0.6667, 1.0, 0.5244], ["C", 0.8333, 0.3333, 0.5244], ["C", 0.0, 0.6667, 0.5244], ["C", 0.0, 0.1667, 0.5244], ["Si", 0.1667, 0.5, 0.4835], ["Si", 0.3333, 0.8333, 0.4835], ["Si", 0.1667, 1.0, 0.4835], ["Si", 0.3333, 0.3333, 0.4835], ["Si", 0.5, 0.6667, 0.4835], ["Si", 0.5, 0.1667, 0.4835], ["Si", 0.6667, 0.5, 0.4835], ["Si", 0.8333, 0.8333, 0.4835], ["Si", 0.6667, 1.0, 0.4835], ["Si", 0.8333, 0.3333, 0.4835], ["Si", 0.0, 0.6667, 0.4835], ["Si", 0.0, 0.1667, 0.4835], ["C", 0.1667, 0.6667, 0.4699], ["C", 0.3333, 0.0, 0.4699], ["C", 0.1667, 0.1667, 0.4699], ["C", 0.3333, 0.5, 0.4699], ["C", 0.5, 0.8333, 0.4699], ["C", 0.5, 0.3333, 0.4699], ["C", 0.6667, 0.6667, 0.4699], ["C", 0.8333, 0.0, 0.4699], ["C", 0.6667, 0.1667, 0.4699], ["C", 0.8333, 0.5, 0.4699], ["C", 0.0, 0.8333, 0.4699], ["C", 0.0, 0.3333, 0.4699], ["Si", 0.1667, 0.6667, 0.4291], ["Si", 0.3333, 0.0, 0.4291], ["Si", 0.1667, 0.1667, 0.4291], ["Si", 0.3333, 0.5, 0.4291], ["Si", 0.5, 0.8333, 0.4291], ["Si", 0.5, 0.3333, 0.4291], ["Si", 0.6667, 0.6667, 0.4291], ["Si", 0.8333, 0.0, 0.4291], ["Si", 0.6667, 0.1667, 0.4291], ["Si", 0.8333, 0.5, 0.4291], ["Si", 0.0, 0.8333, 0.4291], ["Si", 0.0, 0.3333, 0.4291], ["C", 1.0, 0.5, 0.4156], ["C", 0.1667, 0.8333, 0.4156], ["C", 0.0, 0.0, 0.4156], ["C", 0.1667, 0.3333, 0.4156], ["C", 0.3333, 0.6667, 0.4156], ["C", 0.3333, 0.1667, 0.4156], ["C", 0.5, 0.5, 0.4156], ["C", 0.6667, 0.8333, 0.4156], ["C", 0.5, 1.0, 0.4156], ["C", 0.6667, 0.3333, 0.4156], ["C", 0.8333, 0.6667, 0.4156], ["C", 0.8333, 0.1667, 0.4156], ["Si", 1.0, 0.5, 0.3746], ["Si", 0.1667, 0.8333, 0.3746], ["Si", 0.0, 0.0, 0.3746], ["Si", 0.1667, 0.3333, 0.3746], ["Si", 0.3333, 0.6667, 0.3746], ["Si", 0.3333, 0.1667, 0.3746], ["Si", 0.5, 0.5, 0.3746], ["Si", 0.6667, 0.8333, 0.3746], ["Si", 0.5, 1.0, 0.3746], ["Si", 0.6667, 0.3333, 0.3746], ["Si", 0.8333, 0.6667, 0.3746], ["Si", 0.8333, 0.1667, 0.3746], ["C", 0.1667, 0.6667, 0.361], ["C", 0.3333, 0.0, 0.361], ["C", 0.1667, 0.1667, 0.361], ["C", 0.3333, 0.5, 0.361], ["C", 0.5, 0.8333, 0.361], ["C", 0.5, 0.3333, 0.361], ["C", 0.6667, 0.6667, 0.361], ["C", 0.8333, 0.0, 0.361], ["C", 0.6667, 0.1667, 0.361], ["C", 0.8333, 0.5, 0.361], ["C", 0.0, 0.8333, 0.361], ["C", 0.0, 0.3333, 0.361], ["H", 0.1667, 0.6667, 0.3379], ["H", 0.3333, 0.0, 0.3379], ["H", 0.1667, 0.1667, 0.3379], ["H", 0.3333, 0.5, 0.3379], ["H", 0.5, 0.8333, 0.3379], ["H", 0.5, 0.3333, 0.3379], ["H", 0.6667, 0.6667, 0.3379], ["H", 0.8333, 0.0, 0.3379], ["H", 0.6667, 0.1667, 0.3379], ["H", 0.8333, 0.5, 0.3379], ["H", 0.0, 0.8333, 0.3379], ["H", 0.0, 0.3333, 0.3379], ["Si", 0.0006, 0.502, 0.001], ["Si", 0.1695, 0.8344, 0.001], ["Si", 0.0034, 0.9986, 0.9992], ["Si", 0.1681, 0.3327, 0.9992], ["Si", 0.3349, 0.6662, 0.0008], ["Si", 0.3371, 0.1691, 0.0011], ["Si", 0.5009, 0.503, 0.9988], ["Si", 0.6725, 0.843, 0.9992], ["Si", 0.4914, 0.9954, 0.9986], ["Si", 0.6697, 0.3381, 0.0009], ["Si", 0.8317, 0.6618, 0.0005], ["Si", 0.8348, 0.1634, 0.9997], ["C", 0.1687, 0.6676, 0.0141], ["C", 0.3329, 0.001, 0.0147], ["C", 0.168, 0.167, 0.0133], ["C", 0.3334, 0.4987, 0.0136], ["C", 0.5018, 0.8348, 0.0132], ["C", 0.5027, 0.3371, 0.0139], ["C", 0.668, 0.6709, 0.0124], ["C", 0.8387, 0.0022, 0.0142], ["C", 0.6649, 0.1645, 0.0114], ["C", 0.8348, 0.5002, 0.0154], ["C", 0.9996, 0.8304, 0.013], ["C", 0.0001, 0.3325, 0.0129], ["Si", 0.1671, 0.6669, 0.0546], ["Si", 0.3335, 0.0002, 0.0548], ["Si", 0.1667, 0.1668, 0.0541], ["Si", 0.3334, 0.4994, 0.0542], ["Si", 0.5005, 0.8338, 0.0541], ["Si", 0.5005, 0.3344, 0.0544], ["Si", 0.6667, 0.6676, 0.0538], ["Si", 0.8344, 0.0004, 0.0544], ["Si", 0.666, 0.1658, 0.0536], ["Si", 0.8335, 0.5002, 0.0551], ["Si", 0.9998, 0.8328, 0.0542], ["Si", 1.0, 0.3328, 0.0541], ["C", 0.1667, 0.5, 0.0679], ["C", 0.3333, 0.8333, 0.0679], ["C", 0.1667, 1.0, 0.0679], ["C", 0.3333, 0.3333, 0.0679], ["C", 0.5, 0.6667, 0.0679], ["C", 0.5, 0.1667, 0.0679], ["C", 0.6667, 0.5, 0.0679], ["C", 0.8333, 0.8333, 0.0679], ["C", 0.6667, 1.0, 0.0679], ["C", 0.8333, 0.3333, 0.0679], ["C", 0.0, 0.6667, 0.0679], ["C", 0.0, 0.1667, 0.0679], ["Si", 0.1667, 0.5, 0.1088], ["Si", 0.3333, 0.8333, 0.1088], ["Si", 0.1667, 1.0, 0.1088], ["Si", 0.3333, 0.3333, 0.1088], ["Si", 0.5, 0.6667, 0.1088], ["Si", 0.5, 0.1667, 0.1088], ["Si", 0.6667, 0.5, 0.1088], ["Si", 0.8333, 0.8333, 0.1088], ["Si", 0.6667, 1.0, 0.1088], ["Si", 0.8333, 0.3333, 0.1088], ["Si", 0.0, 0.6667, 0.1088], ["Si", 0.0, 0.1667, 0.1088], ["C", 0.1667, 0.6667, 0.1225], ["C", 0.3333, 0.0, 0.1225], ["C", 0.1667, 0.1667, 0.1225], ["C", 0.3333, 0.5, 0.1225], ["C", 0.5, 0.8333, 0.1225], ["C", 0.5, 0.3333, 0.1225], ["C", 0.6667, 0.6667, 0.1225], ["C", 0.8333, 0.0, 0.1225], ["C", 0.6667, 0.1667, 0.1225], ["C", 0.8333, 0.5, 0.1225], ["C", 0.0, 0.8333, 0.1225], ["C", 0.0, 0.3333, 0.1225], ["Si", 0.1667, 0.6667, 0.1633], ["Si", 0.3333, 0.0, 0.1633], ["Si", 0.1667, 0.1667, 0.1633], ["Si", 0.3333, 0.5, 0.1633], ["Si", 0.5, 0.8333, 0.1633], ["Si", 0.5, 0.3333, 0.1633], ["Si", 0.6667, 0.6667, 0.1633], ["Si", 0.8333, 0.0, 0.1633], ["Si", 0.6667, 0.1667, 0.1633], ["Si", 0.8333, 0.5, 0.1633], ["Si", 0.0, 0.8333, 0.1633], ["Si", 0.0, 0.3333, 0.1633], ["C", 1.0, 0.5, 0.1768], ["C", 0.1667, 0.8333, 0.1768], ["C", 0.0, 0.0, 0.1768], ["C", 0.1667, 0.3333, 0.1768], ["C", 0.3333, 0.6667, 0.1768], ["C", 0.3333, 0.1667, 0.1768], ["C", 0.5, 0.5, 0.1768], ["C", 0.6667, 0.8333, 0.1768], ["C", 0.5, 1.0, 0.1768], ["C", 0.6667, 0.3333, 0.1768], ["C", 0.8333, 0.6667, 0.1768], ["C", 0.8333, 0.1667, 0.1768], ["Si", 1.0, 0.5, 0.2177], ["Si", 0.1667, 0.8333, 0.2177], ["Si", 0.0, 0.0, 0.2177], ["Si", 0.1667, 0.3333, 0.2177], ["Si", 0.3333, 0.6667, 0.2177], ["Si", 0.3333, 0.1667, 0.2177], ["Si", 0.5, 0.5, 0.2177], ["Si", 0.6667, 0.8333, 0.2177], ["Si", 0.5, 1.0, 0.2177], ["Si", 0.6667, 0.3333, 0.2177], ["Si", 0.8333, 0.6667, 0.2177], ["Si", 0.8333, 0.1667, 0.2177], ["C", 0.1667, 0.6667, 0.2313], ["C", 0.3333, 0.0, 0.2313], ["C", 0.1667, 0.1667, 0.2313], ["C", 0.3333, 0.5, 0.2313], ["C", 0.5, 0.8333, 0.2313], ["C", 0.5, 0.3333, 0.2313], ["C", 0.6667, 0.6667, 0.2313], ["C", 0.8333, 0.0, 0.2313], ["C", 0.6667, 0.1667, 0.2313], ["C", 0.8333, 0.5, 0.2313], ["C", 0.0, 0.8333, 0.2313], ["C", 0.0, 0.3333, 0.2313], ["H", 0.1667, 0.6667, 0.2545], ["H", 0.3333, 0.0, 0.2545], ["H", 0.1667, 0.1667, 0.2545], ["H", 0.3333, 0.5, 0.2545], ["H", 0.5, 0.8333, 0.2545], ["H", 0.5, 0.3333, 0.2545], ["H", 0.6667, 0.6667, 0.2545], ["H", 0.8333, 0.0, 0.2545], ["H", 0.6667, 0.1667, 0.2545], ["H", 0.8333, 0.5, 0.2545], ["H", 0.0, 0.8333, 0.2545], ["H", 0.0, 0.3333, 0.2545], ["In", 0.6368, 0.5199, 0.695], ["O", 0.6989, 0.86, 0.7902], ["In", 0.399, 0.5231, 0.7707], ["O", 0.1601, 0.1227, 0.8077], ["In", 0.2024, 0.9579, 0.8114], ["O", 0.7744, 0.5061, 0.7464], ["O", 0.605, 0.0799, 0.858], ["O", 0.6531, 0.3046, 0.8039], ["O", 0.1666, 0.318, 0.8722], ["O", 0.8848, 0.1519, 0.8487], ["O", 0.306, 0.0131, 0.9286], ["O", 0.016, 0.0175, 0.627], ["B", 0.5011, 0.113, 0.8486], ["O", 0.9703, 0.7135, 0.9074], ["O", 0.9741, 0.0852, 0.679], ["In", 0.965, 0.1291, 0.89], ["In", 0.9067, 0.5892, 0.8145], ["B", 0.3396, 0.1525, 0.9373], ["O", 0.8507, 0.9211, 0.7303], ["B", 0.3265, 0.9098, 0.9467], ["O", 0.8064, 0.4936, 0.6796], ["O", 0.295, 0.4935, 0.7312], ["O", 0.0375, 0.8519, 0.679], ["O", 0.42, 0.4985, 0.8826], ["O", 0.1757, 0.3613, 0.6903], ["B", 0.7581, 0.4969, 0.9519], ["O", 0.8216, 0.1733, 0.6281], ["B", 0.2873, 0.4507, 0.8705], ["O", 0.7376, 0.0639, 0.6822], ["O", 0.6856, 0.3665, 0.9659], ["O", 0.21, 0.2333, 0.7291], ["O", 0.3741, 0.0192, 0.8382], ["B", 0.8323, 0.4356, 0.7618], ["B", 0.7266, 0.8348, 0.7157], ["O", 0.2649, 0.5398, 0.851], ["O", 0.5936, 0.8224, 0.7236], ["In", 0.9342, 0.8254, 0.868], ["O", 0.5075, 0.2724, 0.7113], ["O", 0.9954, 0.5075, 0.9661], ["O", 0.3965, 0.8894, 0.6809], ["B", 0.2299, 0.3597, 0.7179], ["O", 0.392, 0.7265, 0.7765], ["O", 0.3721, 0.3036, 0.7809], ["O", 0.3176, 0.1529, 0.6278], ["B", 0.6283, 0.3576, 0.829], ["O", 0.768, 0.676, 0.7802], ["O", 0.6578, 0.083, 0.7941], ["In", 0.8654, 0.8599, 0.6549], ["O", 0.7277, 0.7512, 0.6917], ["O", 0.2417, 0.5423, 0.922], ["O", 0.6845, 0.848, 0.6292], ["B", 0.7112, 0.5824, 0.7566], ["O", 0.1674, 0.3337, 0.9635], ["B", 0.2421, 0.2548, 0.7961], ["O", 0.8405, 0.1482, 0.9636], ["O", 0.0256, 0.7908, 0.832], ["In", 0.3154, 0.9859, 0.6544], ["O", 0.3483, 0.6642, 0.6269], ["In", 0.0021, 0.6562, 0.6597], ["In", 0.0238, 0.3766, 0.9397], ["B", 0.8248, 0.6119, 0.9056], ["O", 0.8084, 0.0024, 0.921], ["O", 0.7608, 0.4897, 0.9225], ["O", 0.9824, 0.498, 0.6288], ["O", 0.3074, 0.7934, 0.9281], ["In", 0.685, 0.962, 0.8307], ["O", 0.5062, 0.5112, 0.964], ["B", 0.6889, 0.2196, 0.7868], ["O", 0.8218, 0.6329, 0.9651], ["O", 0.9482, 0.5059, 0.7791], ["O", 0.4841, 0.537, 0.6284], ["O", 0.6393, 0.3284, 0.6274], ["B", 0.2762, 0.8888, 0.748], ["O", 0.4541, 0.6571, 0.6703], ["B", 0.2947, 0.6698, 0.9383], ["In", 0.0592, 0.9879, 0.7146], ["In", 0.3614, 0.4341, 0.9313], ["O", 0.3478, 0.1803, 0.9664], ["O", 0.433, 0.3788, 0.6765], ["O", 0.9178, 0.2937, 0.9026], ["In", 0.5781, 0.9264, 0.7594], ["O", 0.1946, 0.9717, 0.7464], ["O", 0.1695, 0.3491, 0.6272], ["B", 0.424, 0.6102, 0.6422], ["O", 0.4946, 0.0027, 0.6278], ["B", 0.298, 0.7513, 0.7921], ["O", 0.4315, 0.005, 0.7511], ["O", 0.2374, 0.8304, 0.7819], ["B", 0.6735, 0.7222, 0.7924], ["O", 0.0537, 0.9995, 0.894], ["O", 0.2629, 0.7053, 0.8202], ["O", 0.6947, 0.5027, 0.8332], ["B", 0.8811, 0.1403, 0.6801], ["O", 0.1623, 0.8187, 0.6286], ["O", 0.2073, 0.3646, 0.7995], ["In", 0.0655, 0.3487, 0.8321], ["O", 0.2349, 0.7701, 0.7314], ["O", 0.7654, 0.8382, 0.8492], ["B", 0.7822, 0.0089, 0.9487], ["B", 0.3465, 0.678, 0.8391], ["O", 0.7484, 0.6342, 0.885], ["O", 0.8451, 0.683, 0.6295], ["B", 0.4097, 0.2587, 0.6903], ["In", 0.5682, 0.9026, 0.6583], ["O", 0.9316, 0.4372, 0.8408], ["In", 0.5928, 0.626, 0.8536], ["O", 0.1166, 0.5504, 0.6835], ["O", 0.0046, 0.9931, 0.9644], ["O", 0.456, 0.9768, 0.9641], ["In", 0.0635, 0.8977, 0.9331], ["O", 0.5505, 0.6123, 0.8054], ["O", 0.6916, 0.8843, 0.9647], ["O", 0.7563, 0.2827, 0.7613], ["O", 0.3427, 0.2452, 0.9178], ["O", 0.4863, 0.7623, 0.8455], ["In", 0.3812, 0.1782, 0.7468], ["In", 0.1804, 0.2058, 0.6535], ["In", 0.7937, 0.326, 0.6519], ["O", 0.3354, 0.6609, 0.966], ["O", 0.9382, 0.2958, 0.6806], ["O", 0.5544, 0.2661, 0.8516], ["O", 0.1843, 0.8453, 0.9656], ["In", 0.3279, 0.692, 0.7035], ["B", 0.0795, 0.4103, 0.684], ["O", 0.5897, 0.561, 0.7426], ["In", 0.7885, 0.2773, 0.8686], ["O", 0.2826, 0.1253, 0.6844]]}, "structure_after_r2scan": {"lattice_angstrom": [[9.228, 5.328, 0.0], [-9.228, 5.328, 0.0], [0.0, 0.0, 46.264]], "sites_fractional": [["Si", 0.996, 0.4972, 0.5927], ["Si", 0.1643, 0.8292, 0.5922], ["Si", 0.003, 0.0031, 0.5912], ["Si", 0.1651, 0.3355, 0.5922], ["Si", 0.3345, 0.6652, 0.5913], ["Si", 0.3306, 0.1647, 0.5921], ["Si", 0.4955, 0.5041, 0.5927], ["Si", 0.671, 0.8361, 0.5925], ["Si", 0.5003, 0.0019, 0.5918], ["Si", 0.6601, 0.3322, 0.5926], ["Si", 0.8339, 0.6671, 0.5933], ["Si", 0.8305, 0.1668, 0.5929], ["C", 0.1656, 0.6639, 0.5793], ["C", 0.3314, 0.9981, 0.5789], ["C", 0.1673, 0.1692, 0.5783], ["C", 0.3311, 0.4999, 0.5777], ["C", 0.5021, 0.8347, 0.5792], ["C", 0.4956, 0.3355, 0.5796], ["C", 0.667, 0.6672, 0.5796], ["C", 0.8345, 0.0016, 0.5788], ["C", 0.6649, 0.1677, 0.5784], ["C", 0.8307, 0.4997, 0.5793], ["C", 0.9999, 0.8332, 0.5789], ["C", 0.9976, 0.3329, 0.579], ["Si", 0.1662, 0.6656, 0.5381], ["Si", 0.3328, 0.9995, 0.538], ["Si", 0.1669, 0.1674, 0.5378], ["Si", 0.3327, 0.4996, 0.5376], ["Si", 0.5009, 0.8338, 0.5381], ["Si", 0.499, 0.334, 0.5383], ["Si", 0.6669, 0.6666, 0.5383], ["Si", 0.8334, 0.0004, 0.538], ["Si", 0.6666, 0.167, 0.538], ["Si", 0.8327, 0.4999, 0.5384], ["Si", 0.9999, 0.833, 0.5381], ["Si", 0.9994, 0.3332, 0.5382], ["C", 0.1667, 0.5, 0.5244], ["C", 0.3333, 0.8333, 0.5244], ["C", 0.1667, 1.0, 0.5244], ["C", 0.3333, 0.3333, 0.5244], ["C", 0.5, 0.6667, 0.5244], ["C", 0.5, 0.1667, 0.5244], ["C", 0.6667, 0.5, 0.5244], ["C", 0.8333, 0.8333, 0.5244], ["C", 0.6667, 1.0, 0.5244], ["C", 0.8333, 0.3333, 0.5244], ["C", 0.0, 0.6667, 0.5244], ["C", 0.0, 0.1667, 0.5244], ["Si", 0.1667, 0.5, 0.4835], ["Si", 0.3333, 0.8333, 0.4835], ["Si", 0.1667, 1.0, 0.4835], ["Si", 0.3333, 0.3333, 0.4835], ["Si", 0.5, 0.6667, 0.4835], ["Si", 0.5, 0.1667, 0.4835], ["Si", 0.6667, 0.5, 0.4835], ["Si", 0.8333, 0.8333, 0.4835], ["Si", 0.6667, 1.0, 0.4835], ["Si", 0.8333, 0.3333, 0.4835], ["Si", 0.0, 0.6667, 0.4835], ["Si", 0.0, 0.1667, 0.4835], ["C", 0.1667, 0.6667, 0.4699], ["C", 0.3333, 0.0, 0.4699], ["C", 0.1667, 0.1667, 0.4699], ["C", 0.3333, 0.5, 0.4699], ["C", 0.5, 0.8333, 0.4699], ["C", 0.5, 0.3333, 0.4699], ["C", 0.6667, 0.6667, 0.4699], ["C", 0.8333, 0.0, 0.4699], ["C", 0.6667, 0.1667, 0.4699], ["C", 0.8333, 0.5, 0.4699], ["C", 0.0, 0.8333, 0.4699], ["C", 0.0, 0.3333, 0.4699], ["Si", 0.1667, 0.6667, 0.4291], ["Si", 0.3333, 0.0, 0.4291], ["Si", 0.1667, 0.1667, 0.4291], ["Si", 0.3333, 0.5, 0.4291], ["Si", 0.5, 0.8333, 0.4291], ["Si", 0.5, 0.3333, 0.4291], ["Si", 0.6667, 0.6667, 0.4291], ["Si", 0.8333, 0.0, 0.4291], ["Si", 0.6667, 0.1667, 0.4291], ["Si", 0.8333, 0.5, 0.4291], ["Si", 0.0, 0.8333, 0.4291], ["Si", 0.0, 0.3333, 0.4291], ["C", 1.0, 0.5, 0.4156], ["C", 0.1667, 0.8333, 0.4156], ["C", 0.0, 0.0, 0.4156], ["C", 0.1667, 0.3333, 0.4156], ["C", 0.3333, 0.6667, 0.4156], ["C", 0.3333, 0.1667, 0.4156], ["C", 0.5, 0.5, 0.4156], ["C", 0.6667, 0.8333, 0.4156], ["C", 0.5, 1.0, 0.4156], ["C", 0.6667, 0.3333, 0.4156], ["C", 0.8333, 0.6667, 0.4156], ["C", 0.8333, 0.1667, 0.4156], ["Si", 1.0, 0.5, 0.3746], ["Si", 0.1667, 0.8333, 0.3746], ["Si", 0.0, 0.0, 0.3746], ["Si", 0.1667, 0.3333, 0.3746], ["Si", 0.3333, 0.6667, 0.3746], ["Si", 0.3333, 0.1667, 0.3746], ["Si", 0.5, 0.5, 0.3746], ["Si", 0.6667, 0.8333, 0.3746], ["Si", 0.5, 1.0, 0.3746], ["Si", 0.6667, 0.3333, 0.3746], ["Si", 0.8333, 0.6667, 0.3746], ["Si", 0.8333, 0.1667, 0.3746], ["C", 0.1667, 0.6667, 0.361], ["C", 0.3333, 0.0, 0.361], ["C", 0.1667, 0.1667, 0.361], ["C", 0.3333, 0.5, 0.361], ["C", 0.5, 0.8333, 0.361], ["C", 0.5, 0.3333, 0.361], ["C", 0.6667, 0.6667, 0.361], ["C", 0.8333, 0.0, 0.361], ["C", 0.6667, 0.1667, 0.361], ["C", 0.8333, 0.5, 0.361], ["C", 0.0, 0.8333, 0.361], ["C", 0.0, 0.3333, 0.361], ["H", 0.1667, 0.6667, 0.3379], ["H", 0.3333, 0.0, 0.3379], ["H", 0.1667, 0.1667, 0.3379], ["H", 0.3333, 0.5, 0.3379], ["H", 0.5, 0.8333, 0.3379], ["H", 0.5, 0.3333, 0.3379], ["H", 0.6667, 0.6667, 0.3379], ["H", 0.8333, 0.0, 0.3379], ["H", 0.6667, 0.1667, 0.3379], ["H", 0.8333, 0.5, 0.3379], ["H", 0.0, 0.8333, 0.3379], ["H", 0.0, 0.3333, 0.3379], ["Si", 0.9996, 0.5011, 0.0008], ["Si", 0.1689, 0.8328, 0.0014], ["Si", 0.0023, 0.9971, 0.9993], ["Si", 0.1665, 0.3309, 0.9997], ["Si", 0.334, 0.6646, 0.0007], ["Si", 0.3363, 0.1681, 0.0011], ["Si", 0.501, 0.5018, 0.999], ["Si", 0.6712, 0.8413, 0.9992], ["Si", 0.4906, 0.9942, 0.9986], ["Si", 0.6686, 0.3365, 0.0012], ["Si", 0.8313, 0.6611, 0.0006], ["Si", 0.8333, 0.1621, 0.9999], ["C", 0.1682, 0.6661, 0.0139], ["C", 0.3324, 0.0004, 0.0145], ["C", 0.1673, 0.1655, 0.0132], ["C", 0.3329, 0.4977, 0.0134], ["C", 0.5007, 0.8333, 0.0129], ["C", 0.5017, 0.3354, 0.0139], ["C", 0.6679, 0.6702, 0.0123], ["C", 0.8376, 0.0009, 0.014], ["C", 0.664, 0.1633, 0.0113], ["C", 0.8343, 0.4994, 0.0153], ["C", 0.9992, 0.8293, 0.013], ["C", 0.9989, 0.3316, 0.0128], ["Si", 0.1669, 0.6665, 0.0546], ["Si", 0.3334, 0.0001, 0.0548], ["Si", 0.1665, 0.1664, 0.0542], ["Si", 0.3333, 0.4992, 0.0542], ["Si", 0.5003, 0.8334, 0.054], ["Si", 0.5002, 0.334, 0.0545], ["Si", 0.6666, 0.6675, 0.0539], ["Si", 0.8343, 0.0001, 0.0545], ["Si", 0.6657, 0.1654, 0.0537], ["Si", 0.8336, 0.5001, 0.0551], ["Si", 0.9996, 0.8324, 0.0543], ["Si", 0.9997, 0.3327, 0.0542], ["C", 0.1667, 0.5, 0.0679], ["C", 0.3333, 0.8333, 0.0679], ["C", 0.1667, 1.0, 0.0679], ["C", 0.3333, 0.3333, 0.0679], ["C", 0.5, 0.6667, 0.0679], ["C", 0.5, 0.1667, 0.0679], ["C", 0.6667, 0.5, 0.0679], ["C", 0.8333, 0.8333, 0.0679], ["C", 0.6667, 1.0, 0.0679], ["C", 0.8333, 0.3333, 0.0679], ["C", 0.0, 0.6667, 0.0679], ["C", 0.0, 0.1667, 0.0679], ["Si", 0.1667, 0.5, 0.1088], ["Si", 0.3333, 0.8333, 0.1088], ["Si", 0.1667, 1.0, 0.1088], ["Si", 0.3333, 0.3333, 0.1088], ["Si", 0.5, 0.6667, 0.1088], ["Si", 0.5, 0.1667, 0.1088], ["Si", 0.6667, 0.5, 0.1088], ["Si", 0.8333, 0.8333, 0.1088], ["Si", 0.6667, 1.0, 0.1088], ["Si", 0.8333, 0.3333, 0.1088], ["Si", 0.0, 0.6667, 0.1088], ["Si", 0.0, 0.1667, 0.1088], ["C", 0.1667, 0.6667, 0.1225], ["C", 0.3333, 0.0, 0.1225], ["C", 0.1667, 0.1667, 0.1225], ["C", 0.3333, 0.5, 0.1225], ["C", 0.5, 0.8333, 0.1225], ["C", 0.5, 0.3333, 0.1225], ["C", 0.6667, 0.6667, 0.1225], ["C", 0.8333, 0.0, 0.1225], ["C", 0.6667, 0.1667, 0.1225], ["C", 0.8333, 0.5, 0.1225], ["C", 0.0, 0.8333, 0.1225], ["C", 0.0, 0.3333, 0.1225], ["Si", 0.1667, 0.6667, 0.1633], ["Si", 0.3333, 0.0, 0.1633], ["Si", 0.1667, 0.1667, 0.1633], ["Si", 0.3333, 0.5, 0.1633], ["Si", 0.5, 0.8333, 0.1633], ["Si", 0.5, 0.3333, 0.1633], ["Si", 0.6667, 0.6667, 0.1633], ["Si", 0.8333, 0.0, 0.1633], ["Si", 0.6667, 0.1667, 0.1633], ["Si", 0.8333, 0.5, 0.1633], ["Si", 0.0, 0.8333, 0.1633], ["Si", 0.0, 0.3333, 0.1633], ["C", 1.0, 0.5, 0.1768], ["C", 0.1667, 0.8333, 0.1768], ["C", 0.0, 0.0, 0.1768], ["C", 0.1667, 0.3333, 0.1768], ["C", 0.3333, 0.6667, 0.1768], ["C", 0.3333, 0.1667, 0.1768], ["C", 0.5, 0.5, 0.1768], ["C", 0.6667, 0.8333, 0.1768], ["C", 0.5, 1.0, 0.1768], ["C", 0.6667, 0.3333, 0.1768], ["C", 0.8333, 0.6667, 0.1768], ["C", 0.8333, 0.1667, 0.1768], ["Si", 1.0, 0.5, 0.2177], ["Si", 0.1667, 0.8333, 0.2177], ["Si", 0.0, 0.0, 0.2177], ["Si", 0.1667, 0.3333, 0.2177], ["Si", 0.3333, 0.6667, 0.2177], ["Si", 0.3333, 0.1667, 0.2177], ["Si", 0.5, 0.5, 0.2177], ["Si", 0.6667, 0.8333, 0.2177], ["Si", 0.5, 1.0, 0.2177], ["Si", 0.6667, 0.3333, 0.2177], ["Si", 0.8333, 0.6667, 0.2177], ["Si", 0.8333, 0.1667, 0.2177], ["C", 0.1667, 0.6667, 0.2313], ["C", 0.3333, 0.0, 0.2313], ["C", 0.1667, 0.1667, 0.2313], ["C", 0.3333, 0.5, 0.2313], ["C", 0.5, 0.8333, 0.2313], ["C", 0.5, 0.3333, 0.2313], ["C", 0.6667, 0.6667, 0.2313], ["C", 0.8333, 0.0, 0.2313], ["C", 0.6667, 0.1667, 0.2313], ["C", 0.8333, 0.5, 0.2313], ["C", 0.0, 0.8333, 0.2313], ["C", 0.0, 0.3333, 0.2313], ["H", 0.1667, 0.6667, 0.2545], ["H", 0.3333, 0.0, 0.2545], ["H", 0.1667, 0.1667, 0.2545], ["H", 0.3333, 0.5, 0.2545], ["H", 0.5, 0.8333, 0.2545], ["H", 0.5, 0.3333, 0.2545], ["H", 0.6667, 0.6667, 0.2545], ["H", 0.8333, 0.0, 0.2545], ["H", 0.6667, 0.1667, 0.2545], ["H", 0.8333, 0.5, 0.2545], ["H", 0.0, 0.8333, 0.2545], ["H", 0.0, 0.3333, 0.2545], ["In", 0.6358, 0.5099, 0.6922], ["O", 0.7063, 0.8386, 0.7895], ["In", 0.4041, 0.504, 0.7695], ["O", 0.1632, 0.1055, 0.8076], ["In", 0.2045, 0.9397, 0.809], ["O", 0.768, 0.4684, 0.7481], ["O", 0.6039, 0.0472, 0.8574], ["O", 0.6458, 0.2747, 0.8], ["O", 0.1718, 0.2985, 0.8709], ["O", 0.8884, 0.1283, 0.849], ["O", 0.3007, 0.0087, 0.9286], ["O", 0.015, 0.012, 0.6266], ["B", 0.5063, 0.085, 0.8465], ["O", 0.9692, 0.7031, 0.9075], ["O", 0.9744, 0.0745, 0.679], ["In", 0.9784, 0.1235, 0.8918], ["In", 0.9124, 0.5698, 0.8154], ["B", 0.3272, 0.1452, 0.9375], ["O", 0.856, 0.9067, 0.7299], ["B", 0.3246, 0.9065, 0.9469], ["O", 0.8083, 0.4863, 0.6791], ["O", 0.2981, 0.4784, 0.7308], ["O", 0.039, 0.8434, 0.6784], ["O", 0.4248, 0.4814, 0.8813], ["O", 0.1733, 0.3458, 0.6904], ["B", 0.7578, 0.4953, 0.9524], ["O", 0.8198, 0.1633, 0.6279], ["B", 0.2916, 0.433, 0.8698], ["O", 0.7372, 0.0493, 0.6826], ["O", 0.6851, 0.3651, 0.9662], ["O", 0.2115, 0.2184, 0.7291], ["O", 0.3808, 0.9988, 0.8345], ["B", 0.8463, 0.4181, 0.7628], ["B", 0.7322, 0.8206, 0.7153], ["O", 0.2641, 0.5199, 0.8506], ["O", 0.5984, 0.8052, 0.7233], ["In", 0.9434, 0.8109, 0.8674], ["O", 0.5079, 0.2558, 0.7102], ["O", 0.9934, 0.5061, 0.9657], ["O", 0.3961, 0.8787, 0.6798], ["B", 0.2294, 0.3441, 0.7178], ["O", 0.3974, 0.7086, 0.7752], ["O", 0.3743, 0.2847, 0.7805], ["O", 0.318, 0.1477, 0.6276], ["B", 0.6308, 0.3302, 0.8258], ["O", 0.773, 0.6539, 0.779], ["O", 0.6664, 0.0604, 0.7938], ["In", 0.8659, 0.8533, 0.654], ["O", 0.7325, 0.74, 0.691], ["O", 0.2397, 0.5376, 0.9216], ["O", 0.684, 0.8408, 0.6287], ["B", 0.7135, 0.5554, 0.7562], ["O", 0.1621, 0.3286, 0.9638], ["B", 0.2453, 0.2372, 0.7957], ["O", 0.8398, 0.1468, 0.9633], ["O", 0.0314, 0.7747, 0.831], ["In", 0.3156, 0.9779, 0.6533], ["O", 0.3532, 0.6617, 0.6269], ["In", 0.0023, 0.6493, 0.6585], ["In", 0.015, 0.368, 0.9405], ["B", 0.8276, 0.5947, 0.9043], ["O", 0.8119, 0.0016, 0.9209], ["O", 0.7561, 0.4826, 0.9229], ["O", 0.9836, 0.4914, 0.6284], ["O", 0.3051, 0.7896, 0.928], ["In", 0.6911, 0.9372, 0.8304], ["O", 0.5091, 0.5103, 0.964], ["B", 0.7009, 0.1972, 0.786], ["O", 0.8232, 0.633, 0.9648], ["O", 0.9635, 0.5025, 0.7789], ["O", 0.4838, 0.5288, 0.628], ["O", 0.6418, 0.3251, 0.6274], ["B", 0.2805, 0.8727, 0.7479], ["O", 0.4554, 0.6452, 0.6702], ["B", 0.2924, 0.6653, 0.938], ["In", 0.0651, 0.9778, 0.7142], ["In", 0.3518, 0.4256, 0.9342], ["O", 0.3481, 0.1804, 0.9661], ["O", 0.4307, 0.3645, 0.6764], ["O", 0.9287, 0.2915, 0.901], ["In", 0.5843, 0.9082, 0.7589], ["O", 0.2008, 0.9577, 0.7468], ["O", 0.1697, 0.3441, 0.6273], ["B", 0.4252, 0.6025, 0.6418], ["O", 0.4949, 0.0002, 0.6274], ["B", 0.3027, 0.731, 0.7909], ["O", 0.4377, 0.9889, 0.7508], ["O", 0.2423, 0.8107, 0.7809], ["B", 0.6801, 0.7008, 0.7913], ["O", 0.0505, 0.981, 0.8945], ["O", 0.2654, 0.6817, 0.8187], ["O", 0.6918, 0.4744, 0.8292], ["B", 0.8805, 0.1284, 0.6805], ["O", 0.1617, 0.8135, 0.628], ["O", 0.2101, 0.3466, 0.7989], ["In", 0.0673, 0.3257, 0.8319], ["O", 0.2387, 0.7568, 0.7304], ["O", 0.7689, 0.8114, 0.8481], ["B", 0.7838, 0.0066, 0.9488], ["B", 0.3488, 0.6563, 0.838], ["O", 0.7633, 0.6004, 0.8794], ["O", 0.8452, 0.6769, 0.629], ["B", 0.4074, 0.2439, 0.6901], ["In", 0.5699, 0.8995, 0.6567], ["O", 0.9249, 0.4054, 0.8391], ["In", 0.5968, 0.5997, 0.8524], ["O", 0.1175, 0.5373, 0.6832], ["O", 0.0012, 0.989, 0.9642], ["O", 0.4545, 0.9742, 0.9639], ["In", 0.0545, 0.8818, 0.9348], ["O", 0.5548, 0.5916, 0.8039], ["O", 0.6912, 0.8824, 0.9643], ["O", 0.7889, 0.2661, 0.763], ["O", 0.3167, 0.2334, 0.9182], ["O", 0.4891, 0.7386, 0.8439], ["In", 0.3892, 0.1629, 0.7462], ["In", 0.1779, 0.1955, 0.6523], ["In", 0.7967, 0.3191, 0.6511], ["O", 0.3337, 0.6557, 0.9656], ["O", 0.9365, 0.2838, 0.6808], ["O", 0.5686, 0.2403, 0.8494], ["O", 0.1825, 0.8406, 0.9656], ["In", 0.329, 0.6804, 0.7018], ["B", 0.0787, 0.3972, 0.6841], ["O", 0.596, 0.5402, 0.7414], ["In", 0.7857, 0.2476, 0.8681], ["O", 0.2802, 0.1121, 0.684]]}, "definitions": "The barrier for holes is the channel's valence edge less the insulator's, and that for electrons is the insulator's conduction edge less the channel's. By our own rule, the glass's valence edge passes over one filled level for every 20 anions, which in oxides usually puts it 0.2 to 0.7 eV under the highest, and with nitrogen can put it further. Its conduction edge passes over up to as many empty levels that are spread over fewer than ten atoms.", "run_times": ["r²SCAN and HSE06 on the channel's crystal (8 atoms): 8 s on 16 vCPUs (Intel Xeon).", "melt, quench and vibrations of the glass with PET-MAD, 6 runs (125 atoms): 1,385 to 3,505 s each on 4 vCPUs (AMD EPYC, Intel Xeon).", "r²SCAN relaxation of the glass in the DFT code, 6 runs (125 atoms): 205 to 581 s each on 16 vCPUs (AMD EPYC, Intel Xeon).", "levels of the glass in the DFT code, once with HSE06 and twice with dielectric-dependent PBE0, 6 runs (125 atoms): 385 to 1,865 s each on 16 vCPUs (AMD EPYC, Intel Xeon).", "melt and quench of the insulator on the channel with PET-MAD, 10 runs (295 atoms): 1,582 to 6,451 s each on 16 vCPUs (AMD EPYC).", "r²SCAN relaxation of the stack in the DFT code, 10 runs (391 atoms): 190 to 1,084 s each on 16 vCPUs (AMD EPYC, Intel Xeon)."]}